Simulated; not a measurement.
{"formula": "BiAs3Se6", "space_group": "P2_1/m", "property": "band gap under pressure", "method": {"name": "r²SCAN+rVV10, from cells of slightly less and more volume with the shape and atoms relaxed, at 0 K", "program": "dft", "known_error": "In our tests of r²SCAN on nine mostly stiff crystals without moments, the gap's dE/d ln V was on average 1.0 eV from the measured one and its dE/dP 7 meV per GPa, though a soft crystal's error per GPa can be many times that."}, "notes": ["Its molecules, chains or layers are only weakly bound to one another, so the modulus, and any slope per GPa, is rough.", "The slopes leave out spin–orbit coupling, which can change them.", "The remaining notes are on the crystal's structure and ground state.", "With spin–orbit coupling a gap in r²SCAN+rVV10 is usually too narrow, so it needn't be nearer the real one than the gap without."], "caution": "Some of these results are doubtful; see the notes after them.", "values": {"gap_slope_with_pressure_meV_per_GPa": 22.6, "gap_slope_with_log_volume_eV": -0.59, "least_direct_gap_slope_with_log_volume_eV": 0.16, "hydrostatic_bulk_modulus_GPa": 26.2}, "structure": {"cell": {"a": 11.719, "b": 3.839, "c": 12.047, "beta": 108.46}, "sites": [["Bi", "2e", 0.1729, 0.25, 0.5016], ["As", "2e", 0.3637, 0.25, 0.9472], ["As", "2e", 0.5997, 0.25, 0.6326], ["As", "2e", 0.9162, 0.25, 0.1572], ["Se", "2e", 0.1398, 0.25, 0.9868], ["Se", "2e", 0.2478, 0.25, 0.2969], ["Se", "2e", 0.5604, 0.25, 0.8958], ["Se", "2e", 0.6031, 0.25, 0.4345], ["Se", "2e", 0.7398, 0.25, 0.2204], ["Se", "2e", 0.9836, 0.25, 0.6299]], "relaxed_in": "r²SCAN+rVV10", "starting_structure": "a calculated one from the Alexandria database"}, "ground_state": {"method": "r²SCAN+rVV10", "program": "dft", "energy_above_hull_meV_per_atom": 34, "band_gap_eV": 0.69, "band_gap_with_spin_orbit_eV": 0.59, "magnetic_order": "none"}, "notes_on_the_results": {"notes": ["With 2% less and more volume (steps of 0.02 in ln V), and the shape and atoms relaxed, the pressure changes by +0.57 and −0.48 GPa, which is a bulk modulus of 26.2 GPa. Each 1% of volume changes a by 0.19%, b by 0.12% and c by 0.61%, and the angles too.", "The r²SCAN+rVV10 gap changes by +12 meV when squeezed and by −11 meV when stretched, so dE/d ln V is −0.59 eV and dE/dP is 22.6 meV per GPa.", "The least direct gap changes by −1 meV when squeezed and by +5 meV when stretched, so its dE/d ln V is 0.16 eV and its dE/dP is −6.0 meV per GPa. The two sides differ, so that slope is rough.", "A slope of under 1 eV in the volume is within the method's error, so even its sign is unsure.", "The remaining notes are on the crystal's structure and ground state.", "The ground state's band edges weren't searched for again with spin–orbit coupling, so its gap with that may be too wide.", "Spin–orbit coupling narrows the gap in r²SCAN+rVV10 little, if at all. In our tests on such compounds of Pb, Bi or Po, that gap was typically 20 to 30% narrower than HSE06's, which may itself be too wide."]}, "run_times": {"this_property": ["r²SCAN+rVV10 relaxation in a fixed cell, 9 runs (20 atoms, 72 k-points): from 35 s (4 steps) to 72 s (8 steps) on 16 vCPUs (AMD EPYC), summing to 8.0 min.", "r²SCAN+rVV10 single point with band energies, 3 runs (20 atoms, 48 k-points): from 16 s (bands at 21 k-points) to 20 s (bands at 37 k-points) on 16 vCPUs (AMD EPYC), summing to 55 s.", "Together these used 2.4 vCPU-hours."]}}